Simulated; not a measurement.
{"formula": "LiLa3SnS7", "space_group": "P6_3", "property": "Mössbauer parameters", "of": {"nucleus": "119Sn"}, "method": {"name": "r²SCAN", "program": "dft", "known_error": "In our tests its isomer shifts missed 27 measured ones by 0.12 mm/s on average, and its splittings were typically a quarter off, and too large for tin(II)."}, "notes": ["The parameters are for atoms at rest. Velocities are for the γ ray of 23.87 keV. The splitting has the sign of eQVzz, for the excited level's tabulated quadrupole moment Q of −132 mb (Stone, IAEA, INDC(NDS)-0833, 2021).", "The isomer shift is against CaSnO₃ or SnO₂, from the density at the nucleus by a straight line that is fitted to the measured shifts of 27 sites. How well it ranks similar crystals hasn't been tested.", "Spin–orbit coupling is left out, which can move the gradients at and beside Sn. In our tests it moved some heavy elements' by next to nothing, and Bi's in Bi₂Se₃ by over half.", "The remaining notes are on the crystal's structure and ground state.", "The gap in r²SCAN is typically 20 to 30% too narrow, by our tests."], "structure": {"cell": {"a": 10.346, "c": 6.087}, "sites": [["Li", "2a", 0, 0, 0], ["La", "6c", 0.1359, 0.3578, 0.2331], ["Sn", "2b", "1/3", "2/3", 0.6584], ["S", "2b", "1/3", "2/3", 0.0452], ["S", "6c", 0.0917, 0.575, 0.494], ["S", "6c", 0.0947, 0.2434, 0.7727]], "relaxed_in": "r²SCAN", "starting_structure": "a guess, made by putting other elements into another crystal's structure, and relaxing or resizing it with learned potentials"}, "values": {"sites": {"Sn": {"isomer_shift_mm_per_s": 1.31, "quadrupole_splitting_mm_per_s": 0.29, "Vzz_1e21_V_per_m2": -3.45, "asymmetry": 0, "Vzz_axis": "along c (towards a neighbouring S)"}}}, "ground_state": {"method": "r²SCAN", "program": "dft", "energy_above_hull_meV_per_atom": 0, "magnetic_order": "none"}, "notes_on_the_results": {"notes": ["By Löwdin's projections, Sn's valence shell holds 1.14 s and 1.99 p electrons, of which the p orbital along the axis of Vzz holds 0.67 electrons, and the two across it 0.66 each on average. These counts move charge from anions to cations, so they compare only between sites with like neighbours, and to about 0.03 electron. In our tests an imbalance of under 0.2 electron followed the gradient poorly. In a few test crystals an s electron was worth about +3.6 mm/s of shift, and a p electron −0.4."]}, "run_times": {"this_property": ["r²SCAN single point with electric field gradients (24 atoms, 96 k-points): 10 s on 16 vCPUs (AMD EPYC).", "r²SCAN single point (24 atoms, 96 k-points): 28 s on 16 vCPUs (Intel Xeon).", "Together these used 10 vCPU-minutes."]}}